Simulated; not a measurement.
{"formula": "Mg5SeS4", "space_group": "I4/mmm", "property": "point defect", "of": {"defect": "interstitial H"}, "method": {"name": "HSE06 supercell at one k-point, with the atoms held where r²SCAN left them after a search in PBEsol, and corrected for its size", "program": "VASP 6.6.1, with our DFT code for the band gap and the permittivities, and pydefect 0.10.1 for the correction", "known_error": "This sort of defect wasn't checked systematically, but donors' levels deeper than 0.1 eV were 0.3 eV from measured ones on average, and anion vacancies' 0.5 eV."}, "notes": ["Charges from +1 to −1 were calculated, in a supercell of 90 atoms whose images lie 11.2 Å apart. There, at one mean-value k-point, away from Γ, VASP relaxed 13 defect structures with PBEsol, and then, with r²SCAN, the best at each charge that the defect held. A relaxation stops, often at its first step in the second functional, once it is predicted to gain under 4 meV more in the first or 8 meV in the second, and that gain is counted. One that runs out of steps may have up to 50 meV left. The size correction (after Kumagai and Oba) uses a static permittivity of 15.5 to 15.9 by axis.", "Only its likeliest places were calculated, so a lower one may have been missed. Only the nearest neighbours are listed, so longer bonds may be left out.", "The remaining notes are on the crystal's structure and ground state.", "The gap in r²SCAN is typically 20 to 30% too narrow, by our tests."], "caution": "Some of these results are doubtful; see the notes after them.", "values": {"host_band_gap_eV": 3.51, "stable_charges": null, "transition_levels": [{"charges": "+1/-1", "above_valence_band_eV": null, "below_conduction_band_eV": null}]}, "structure": {"cell": {"a": 3.722, "c": 26.274}, "sites": [["Mg", "2a", 0, 0, 0], ["Mg", "4e", 0, 0, 0.2003], ["Mg", "4e", 0, 0, 0.3964], ["Se", "2b", 0, 0, 0.5], ["S", "4e", 0, 0, 0.1018], ["S", "4e", 0, 0, 0.2989]], "relaxed_in": "r²SCAN", "starting_structure": "a calculated one from the Alexandria database"}, "ground_state": {"method": "r²SCAN", "program": "our DFT code", "energy_above_hull_meV_per_atom": 13, "magnetic_order": "none"}, "notes_on_the_results": {"notes": ["VASP then ran HSE06 on three of the defect's structures and on the perfect cell, with the atoms held. Those are the states that were stable in r²SCAN or might become so, and the hybrid hasn't tested any other charge. The valence-band top is the perfect cell's highest level, moved by r²SCAN's step from its k-point to the true top, and the gap of 3.5 eV is HSE06's by our DFT code.", "As the Fermi level rises through the gap, the defect's charge seems to go from +1 to −1. (+1/−1) isn't settled: at a charge of 0, the study in r²SCAN, with self-interaction taken out, traps its electron, and the hybrid binds it less than that study does, and by under 0.6 eV if at all, on a structure from that study. Whatever that state's energy, the charges +1 and −1 cross 2.70 eV above the valence-band top and 0.81 eV below the conduction-band bottom, so the donor level is at least that deep. The charge of −1 may not be stable at all, since the state at a charge of 0 may lie lower.", "Counting from the valence-band top, the study from r²SCAN's energies, in the same gap, has (+1/0) at 2.48 eV; (0/−1) unsettled at 2.99 eV. That study's energy at a charge of 0 isn't plain r²SCAN's, whose self-interaction tends to spread a carrier. The trapped electron's energy is taken from its orbital, as calculated in the same structure without that carrier. Not all of that study's levels are settled.", "At a charge of +1, it has 1 S at 1.39 Å. At a charge of −1, it has 4 Mg at 2.00 to 2.04 Å.", "With self-interaction taken out, the study in r²SCAN traps an electron 1.03 eV from the conduction-band bottom, at a charge of 0. Methods can differ by half an eV or more on such a carrier, even on one structure.", "These further numbers aren't settled. A state at a charge of 0 isn't counted, since a carrier is bound less than in r²SCAN with its self-interaction taken out. If it is counted, then by HSE06's own states, at +1, 0 and −1, the metastable (+1/0) lies 0.38 eV below the conduction-band bottom.", "HSE06 often makes so wide a gap too narrow, by a few tenths of an eV or, in the widest, by over 2 eV, so levels may lie further from one edge or both than is given, and one just inside the true gap may be missed."]}, "run_times": {"this_property": ["Our DFT code, r²SCAN single point (10 atoms, 49 k-points): 6 s on 4 vCPUs (AMD EPYC).", "Our DFT code, HSE06 single point with band energies (10 atoms, 25 k-points, bands at 4 k-points): 22 s on 16 vCPUs (AMD EPYC).", "Our DFT code, r²SCAN single point with band energies (10 atoms, 144 k-points, bands at 4 k-points): 6 s on 4 vCPUs (AMD EPYC).", "Our DFT code, r²SCAN DFPT Γ-point phonons, permittivity and Born charges with their ground state (10 atoms, 49 k-points, further k-points of its own for the field's response): 23 s on 16 vCPUs (Intel Xeon).", "pydefect, finite-size charge corrections, 22 runs: 2 to 5 s each on 4 vCPUs (AMD EPYC), summing to 65 s.", "Its runs, timed or not, include those on the perfect crystal, and the semilocal search for the defect's structures."]}}